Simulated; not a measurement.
{"material": "amorphous SiO₂/largely crystalline HfO₂ with an oxide layer of 50% Mg and 50% W", "family": "dipole layers between amorphous silica and largely crystalline hafnia", "design": {"dopant": "Mg", "codopant": "W", "share": 50}, "added_cations_1e14_per_cm2": {"Mg": 3.63, "W": 3.63}, "method": "Learned potentials made this structure. NEP89 quenched the two films, and PET-MAD relaxed them, and then, with every mass set to 25 u, melted the middle of the stack at 5000 K, held it at 3200 K for 4.5 ps, cooled it to 1400 K in 9 ps and then to 100 K, and relaxed it. r²SCAN at 500 eV (PAW, Γ point, dipole correction) then relaxed it for up to 12 steps, towards 0.12 eV/Å. Atoms tagged 0 stayed where the potentials put them, and those tagged 2 moved as one body. The undoped stacks' and crystalline oxides' values were calculated beforehand in the DFT code, with the same PAW files. A threshold shift is the vacuum step of a blank, which is the same stack with a layer of HfO₂, less this stack's.", "check_against_measurements": "This method missed its check: for six elements, differences between mean shifts were 0.32 V off, where 0.25 was allowed and predicting no change gives 0.44. That supports a large change's direction, and not its size. The other quantities are unchecked. No measured shift was compared for W.", "limits": "There is no silicon channel, gate metal or fixed charge, and the layer was put at the interface by hand. The potentials have no explicit long-range electrostatics. PET-MAD's energies favour large dipoles more than r²SCAN's do, so it probably exaggerates differences between layers. The slab's free faces can set its gap. The melt's height is fixed by an assumed volume for each oxide, which the added thickness mostly repeats.", "note": "This is one small glass. Its step scatters from glass to glass by 0.6 to 1.2 V, depending on the layer, so only the mean of many is a prediction. A state's shares are as the DFT code divides it among the atoms, and another division would give other shares.", "zero_of_the_shifts": "The blank only adds HfO₂ to HfO₂, which should shift nothing, yet its vacuum step lies 0.26 ± 0.05 V from that of the stack with no layer, for an unknown cause. So the zero of these shifts is unsure by about that much, and those from the blank were mostly more negative than the measured ones. This layer's mean shift is negative from the blank and positive from the stack with no layer, so the calculation doesn't show which way it moves a threshold.", "threshold_shift_of_all_cells_V": {"mean": -0.218, "standard_error": 0.084, "cells": 128, "mean_from_the_stack_with_no_layer": 0.047}, "r2SCAN": {"vacuum_step_hafnia_less_silica_eV": -1.84, "slab_gap_eV": 2.427, "highest_filled_state_shares": {"O": 0.94, "Si": 0.04, "Hf": 0.0, "W": 0.0, "Mg": 0.01}, "lowest_empty_state_shares": {"O": 0.38, "Si": 0.0, "Hf": 0.03, "W": 0.58, "Mg": 0.01}, "threshold_shift_V": 0.247, "largest_force_left_eV_per_angstrom": 0.079, "dopants": {"Mg": {"effective_coordination_number": 4.66, "oxygen_bond_angstrom": 2.03, "share_of_its_oxygens_on_Si": 0.22, "share_of_its_oxygens_on_Hf": 0.61}, "W": {"effective_coordination_number": 4.55, "oxygen_bond_angstrom": 1.838, "share_of_its_oxygens_on_Si": 0.11, "share_of_its_oxygens_on_Hf": 0.58}}, "Si_O_Si_bridges": 46, "oxygens_on_one_Si": 4, "O_O_bonds": 0}, "structure_from_the_learned_potentials": {"cell_angstrom": [10.5, 10.5, 29.0], "elements": "O O O Si O Si O Si O O O Si Si O Si O Si O O Si O O O Si Si O O O Si Si O Si O Si O Si O Si O Si O O Si O Si O O O O Si O O O O O O O O O O Si O Si O Si O O O O O Si O O O O O Hf O Hf Hf Hf Hf O O O O Hf O O Hf O O Hf O O Hf O O Hf O O O Hf O O O O Hf O Hf Hf O O O Hf O Hf O Hf O Hf O O Hf O O O O O O O O O O Hf Hf O Hf O Hf O O Hf O W O O W O W Mg O O O O O O O O Mg O O Mg O W O Mg O", "tags": "000101100101110000010110110111000110101010011011010010101100001101010001111121112211212122222212221121112121221222111212111222212112112122122112111111111111111111111111", "positions_angstrom": [[5.747, 2.725, 7.464], [1.735, 3.892, 5.495], [0.318, 4.396, 7.642], [5.945, 3.489, 8.876], [6.294, 5.914, 7.324], [5.277, 3.096, 11.525], [1.343, 4.053, 10.298], [0.259, 4.372, 6.015], [9.318, 0.576, 5.234], [7.957, 5.653, 12.118], [5.131, 6.697, 5.228], [9.733, 8.589, 11.066], [0.54, 5.012, 9.139], [0.455, 1.979, 11.768], [8.843, 1.992, 5.894], [10.344, 5.91, 5.611], [7.461, 5.685, 8.426], [9.013, 8.357, 5.874], [1.593, 8.544, 7.598], [6.557, 8.864, 11.064], [6.5, 4.325, 5.273], [5.612, 9.027, 9.741], [10.151, 9.921, 11.887], [5.953, 2.95, 5.875], [1.582, 7.932, 9.081], [6.068, 7.495, 11.841], [3.918, 0.04, 8.461], [9.701, 5.437, 9.968], [9.454, 5.73, 11.571], [4.258, 8.964, 8.842], [9.634, 3.344, 5.404], [9.035, 6.769, 6.076], [1.346, 0.962, 8.266], [0.903, 3.5, 11.848], [1.54, 0.901, 14.34], [6.416, 5.857, 5.695], [0.25, 8.46, 9.81], [2.049, 9.017, 6.115], [6.035, 2.516, 10.186], [10.226, 0.905, 8.297], [7.001, 6.375, 9.811], [4.352, 7.884, 7.567], [3.193, 3.701, 6.224], [1.567, 6.282, 9.06], [6.58, 6.024, 11.349], [0.735, 9.336, 5.258], [2.998, 8.387, 9.743], [5.621, 4.772, 11.682], [9.304, 1.963, 7.463], [6.996, 0.985, 12.791], [8.743, 6.346, 7.648], [9.842, 10.011, 7.57], [10.182, 4.502, 12.323], [4.4, 3.028, 5.31], [8.155, 8.737, 10.671], [3.531, 5.275, 6.704], [4.776, 4.537, 9.126], [3.704, 3.094, 11.455], [7.236, 1.981, 5.559], [2.794, 10.474, 6.223], [9.833, 9.723, 5.97], [7.792, 6.409, 5.12], [9.787, 0.93, 11.406], [8.41, 1.391, 12.099], [3.943, 6.858, 6.331], [9.671, 0.949, 9.8], [7.516, 4.09, 8.743], [9.994, 7.22, 11.92], [2.828, 7.73, 5.517], [3.059, 2.506, 7.346], [2.815, 0.906, 7.575], [6.425, 10.126, 12.09], [9.598, 0.21, 19.308], [2.311, 2.797, 20.159], [2.442, 7.864, 16.562], [0.49, 8.308, 18.294], [0.493, 5.573, 23.449], [4.266, 10.277, 18.647], [9.333, 4.126, 18.336], [0.504, 1.48, 19.802], [2.244, 8.237, 22.345], [7.492, 5.573, 23.449], [2.8, 5.82, 12.128], [9.16, 7.97, 20.105], [7.493, 6.826, 21.866], [3.821, 2.814, 18.01], [9.242, 8.236, 22.348], [5.657, 5.304, 19.976], [7.49, 4.102, 22.062], [5.739, 2.986, 22.351], [0.491, 9.352, 22.062], [9.241, 4.425, 23.877], [7.494, 0.321, 23.455], [7.49, 1.575, 21.874], [1.193, 5.739, 14.808], [0.492, 0.32, 23.456], [5.747, 9.674, 23.877], [2.242, 4.423, 23.879], [7.691, 6.222, 16.597], [0.562, 5.503, 17.979], [7.495, 9.354, 22.058], [7.27, 7.606, 18.156], [7.354, 6.401, 19.836], [9.144, 4.848, 16.289], [5.737, 1.618, 23.828], [5.798, 2.145, 20.056], [2.24, 6.866, 23.817], [0.47, 6.775, 19.713], [5.742, 6.868, 23.819], [3.991, 5.573, 23.447], [4.751, 3.655, 16.277], [3.989, 4.1, 22.059], [9.24, 9.672, 23.88], [9.244, 1.616, 23.828], [2.493, 9.17, 18.431], [6.508, 2.752, 16.048], [3.925, 1.488, 19.626], [2.24, 1.613, 23.83], [8.91, 9.032, 18.219], [5.74, 4.428, 23.873], [2.156, 4.081, 18.353], [5.71, 5.69, 16.125], [9.386, 2.369, 15.27], [2.24, 2.983, 22.354], [0.492, 6.825, 21.864], [3.992, 6.826, 21.864], [2.245, 9.671, 23.875], [5.749, 7.887, 20.292], [9.244, 6.866, 23.821], [2.069, 0.245, 19.727], [2.265, 8.005, 20.184], [0.492, 1.573, 21.872], [9.333, 5.447, 19.898], [7.521, 5.085, 18.206], [9.24, 2.985, 22.353], [4.108, 6.448, 19.909], [3.989, 1.574, 21.872], [5.745, 8.237, 22.345], [0.492, 2.87, 18.339], [3.994, 0.32, 23.455], [3.997, 9.353, 22.061], [7.205, 10.125, 18.914], [7.659, 1.384, 19.648], [0.492, 4.1, 22.062], [7.997, 1.577, 15.968], [1.922, 0.221, 17.054], [5.322, 8.319, 16.21], [2.241, 1.473, 15.78], [3.987, 1.786, 15.531], [4.136, 7.048, 16.33], [0.57, 6.987, 16.499], [1.726, 3.673, 13.243], [9.158, 7.645, 16.531], [8.182, 2.316, 17.866], [3.494, 5.242, 17.156], [9.207, 2.731, 20.227], [7.296, 0.79, 14.397], [3.642, 6.756, 14.572], [3.994, 4.229, 14.48], [3.414, 4.724, 10.438], [8.549, 0.005, 16.647], [5.972, 2.232, 12.724], [0.058, 4.036, 15.084], [4.114, 7.634, 18.289], [2.682, 5.278, 13.794], [2.312, 5.456, 19.81], [5.714, 8.936, 18.545], [1.62, 3.176, 16.117]]}, "structure_after_r2SCAN": {"cell_angstrom": [10.5, 10.5, 29.0], "elements": "O O O Si O Si O Si O O O Si Si O Si O Si O O Si O O O Si Si O O O Si Si O Si O Si O Si O Si O Si O O Si O Si O O O O Si O O O O O O O O O O Si O Si O Si O O O O O Si O O O O O Hf O Hf Hf Hf Hf O O O O Hf O O Hf O O Hf O O Hf O O Hf O O O Hf O O O O Hf O Hf Hf O O O Hf O Hf O Hf O Hf O O Hf O O O O O O O O O O Hf Hf O Hf O Hf O O Hf O W O O W O W Mg O O O O O O O O Mg O O Mg O W O Mg O", "tags": "000101100101110000010110110111000110101010011011010010101100001101010001111121112211212122222212221121112121221222111212111222212112112122122112111111111111111111111111", "positions_angstrom": [[5.747, 2.725, 7.464], [1.735, 3.892, 5.495], [0.318, 4.396, 7.642], [5.973, 3.472, 8.871], [6.294, 5.914, 7.324], [5.33, 3.106, 11.511], [1.358, 4.027, 10.214], [0.259, 4.372, 6.015], [9.318, 0.576, 5.234], [8.034, 5.668, 12.122], [5.131, 6.697, 5.228], [9.765, 8.606, 11.074], [0.545, 5.032, 9.116], [0.473, 1.992, 11.733], [8.843, 1.992, 5.894], [10.344, 5.91, 5.611], [7.461, 5.685, 8.426], [9.013, 8.357, 5.874], [1.593, 8.544, 7.598], [6.594, 8.85, 11.029], [6.5, 4.325, 5.273], [5.641, 9.0, 9.71], [10.144, 9.944, 11.906], [5.953, 2.95, 5.875], [1.604, 7.944, 9.083], [6.129, 7.493, 11.839], [3.918, 0.04, 8.461], [9.729, 5.456, 9.968], [9.528, 5.75, 11.573], [4.271, 8.966, 8.836], [9.634, 3.344, 5.404], [9.035, 6.769, 6.076], [1.346, 0.962, 8.266], [0.97, 3.496, 11.771], [2.159, 0.795, 13.899], [6.416, 5.857, 5.695], [0.286, 8.484, 9.824], [2.049, 9.017, 6.115], [6.053, 2.494, 10.167], [10.226, 0.905, 8.297], [7.044, 6.375, 9.815], [4.352, 7.884, 7.567], [3.193, 3.701, 6.224], [1.575, 6.293, 9.033], [6.648, 6.023, 11.355], [0.735, 9.336, 5.258], [3.019, 8.39, 9.741], [5.74, 4.744, 11.688], [9.304, 1.963, 7.463], [7.041, 0.978, 12.712], [8.743, 6.346, 7.648], [9.842, 10.011, 7.57], [10.292, 4.53, 12.304], [4.4, 3.028, 5.31], [8.195, 8.718, 10.652], [3.531, 5.275, 6.704], [4.837, 4.552, 9.096], [3.759, 3.148, 11.405], [7.236, 1.981, 5.559], [2.794, 10.474, 6.223], [9.833, 9.723, 5.97], [7.792, 6.409, 5.12], [9.803, 0.946, 11.385], [8.41, 1.454, 11.985], [3.943, 6.858, 6.331], [9.682, 0.925, 9.788], [7.516, 4.09, 8.743], [10.052, 7.242, 11.932], [2.828, 7.73, 5.517], [3.059, 2.506, 7.346], [2.815, 0.906, 7.575], [6.453, 10.135, 12.011], [10.147, 0.123, 18.894], [2.848, 2.703, 19.76], [2.99, 7.801, 16.173], [1.039, 8.229, 17.893], [1.05, 5.456, 23.039], [4.825, 10.206, 18.23], [9.86, 4.052, 17.952], [1.046, 1.392, 19.39], [2.801, 8.121, 21.934], [8.049, 5.457, 23.039], [2.927, 5.84, 11.848], [9.703, 7.884, 19.695], [8.051, 6.709, 21.455], [4.34, 2.729, 17.62], [9.799, 8.12, 21.937], [6.197, 5.226, 19.571], [8.048, 3.985, 21.651], [6.296, 2.869, 21.941], [1.049, 9.236, 21.651], [9.798, 4.309, 23.466], [8.051, 0.205, 23.045], [8.047, 1.458, 21.463], [1.665, 5.731, 14.583], [1.05, 0.204, 23.045], [6.304, 9.558, 23.466], [2.799, 4.307, 23.468], [8.224, 6.134, 16.19], [1.097, 5.426, 17.593], [8.052, 9.238, 21.648], [7.791, 7.529, 17.735], [7.894, 6.328, 19.421], [9.656, 4.732, 15.917], [6.294, 1.501, 23.417], [6.345, 2.04, 19.656], [2.798, 6.749, 23.406], [1.017, 6.689, 19.302], [6.299, 6.752, 23.408], [4.548, 5.457, 23.037], [5.243, 3.578, 15.886], [4.546, 3.984, 21.648], [9.797, 9.556, 23.469], [9.801, 1.499, 23.417], [3.051, 9.096, 18.016], [7.049, 2.808, 15.727], [4.466, 1.403, 19.214], [2.797, 1.497, 23.419], [9.446, 8.954, 17.802], [6.297, 4.311, 23.463], [2.684, 4.004, 17.965], [6.215, 5.658, 15.705], [9.804, 2.257, 14.816], [2.797, 2.866, 21.944], [1.049, 6.708, 21.453], [4.55, 6.709, 21.453], [2.802, 9.555, 23.464], [6.295, 7.801, 19.883], [9.802, 6.75, 23.411], [2.618, 0.162, 19.304], [2.835, 7.916, 19.763], [1.049, 1.457, 21.462], [9.87, 5.369, 19.502], [8.047, 5.014, 17.809], [9.797, 2.869, 21.942], [4.649, 6.365, 19.482], [4.546, 1.458, 21.461], [6.302, 8.121, 21.934], [1.014, 2.798, 17.949], [4.552, 0.204, 23.044], [4.554, 9.237, 21.65], [7.749, 10.034, 18.534], [8.207, 1.281, 19.272], [1.049, 3.984, 21.651], [8.463, 1.52, 15.644], [2.455, 0.12, 16.634], [5.817, 8.291, 15.723], [2.801, 1.374, 15.365], [4.558, 1.686, 15.185], [4.682, 6.993, 15.906], [1.108, 6.963, 16.138], [1.879, 3.668, 13.096], [9.689, 7.547, 16.149], [8.702, 2.229, 17.498], [4.039, 5.175, 16.802], [9.754, 2.634, 19.829], [7.488, 0.685, 14.258], [4.12, 6.676, 14.156], [4.343, 4.13, 14.144], [3.392, 4.675, 10.264], [9.089, -0.058, 16.267], [6.002, 2.208, 12.698], [0.534, 3.927, 14.72], [4.705, 7.569, 17.862], [3.052, 5.241, 13.5], [2.854, 5.37, 19.424], [6.264, 8.86, 18.161], [2.128, 3.042, 15.746]]}, "run_times": ["melt and quench of 2 cells with the learned potential PET-MAD, 64 runs (168 atoms): 2,163 to 6,279 s each on 4 vCPUs (AMD EPYC, Intel Xeon).", "r²SCAN relaxation, 128 runs (168 atoms): 108 to 1,215 s each on 16 vCPUs (AMD EPYC, Intel Xeon).", "HSE06 single point, 4 runs (168 atoms): 489 to 774 s each on 16 vCPUs (AMD EPYC)."]}